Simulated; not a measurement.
{"formula": "ZnB3O4(OH)3", "space_group": "P2_1/c", "property": "band gap under pressure", "method": {"name": "r²SCAN, from cells of slightly less and more volume with the shape and atoms relaxed, at 0 K", "program": "dft", "known_error": "In our tests of r²SCAN on nine mostly stiff crystals without moments, the gap's dE/d ln V was on average 1.0 eV from the measured one and its dE/dP 7 meV per GPa, though a soft crystal's error per GPa can be many times that."}, "notes": ["The remaining notes are on the crystal's structure and ground state.", "The gap in r²SCAN is typically 20 to 30% too narrow, by our tests."], "structure": {"cell": {"a": 6.839, "b": 9.768, "c": 8.658, "beta": 122.05}, "sites": [["Zn", "4e", 0.222, 0.2145, 0.1532], ["H", "4e", 0.2218, 0.0784, 0.4], ["H", "4e", 0.3007, 0.0274, -0.0259], ["H", "4e", 0.4316, 0.6587, 0.7874], ["B", "4e", 0.107, 0.6632, 0.2123], ["B", "4e", 0.2345, 0.6717, 0.9858], ["B", "4e", 0.4215, 0.5106, 0.2499], ["O", "4e", 0.0776, 0.7095, 0.0331], ["O", "4e", 0.1281, 0.1531, 0.321], ["O", "4e", 0.2274, 0.7236, 0.8379], ["O", "4e", 0.2273, 0.5351, 0.2684], ["O", "4e", 0.3563, 0.0654, 0.0968], ["O", "4e", 0.395, 0.5746, 0.0864], ["O", "4e", 0.4502, 0.1392, 0.7415]], "relaxed_in": "r²SCAN", "starting_structure": "a measured one from the Crystallography Open Database"}, "values": {"gap_slope_with_pressure_meV_per_GPa": 75.2, "gap_slope_with_log_volume_eV": -4.43, "least_direct_gap_slope_with_log_volume_eV": -4.43, "hydrostatic_bulk_modulus_GPa": 58.9}, "ground_state": {"method": "r²SCAN", "program": "dft", "energy_above_hull_meV_per_atom": 1, "band_gap_eV": 5.55, "magnetic_order": "none"}, "notes_on_the_results": {"notes": ["With 2% less and more volume (steps of 0.02 in ln V), and the shape and atoms relaxed, the pressure changes by +1.24 and −1.11 GPa, which is a bulk modulus of 58.9 GPa. Each 1% of volume changes a by 0.20%, b by 0.39% and c by 0.13%, and the angles too.", "The r²SCAN gap changes by +87 meV when squeezed and by −90 meV when stretched, so dE/d ln V is −4.43 eV and dE/dP is 75.2 meV per GPa.", "The gap stays direct, so the least direct gap has nearly the same slope."]}, "run_times": {"this_property": ["r²SCAN relaxation in a fixed cell, 7 runs (56 atoms, 80 k-points): from 21 s (3 steps) to 1.7 min (6 steps) on 16 vCPUs, summing to 7.0 min.", "r²SCAN single point with band energies, 3 runs (56 atoms, 20 k-points, bands at 28 k-points): 7 to 9 s each on 16 vCPUs (AMD EPYC), summing to 24 s.", "Together these used 2.0 vCPU-hours."]}}